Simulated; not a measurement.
{"formula": "Y3Fe5O12", "space_group": "Ia-3d", "property": "orbital make-up of the electronic states", "method": {"name": "r²SCAN+U (U = 2.5 eV on Fe), with Löwdin's projections of the states", "program": "our DFT code", "known_error": "In our tests on eleven compounds of Cr to Ni, VASP's U, which acts on other orbitals than our DFT code's, gave the d states 1 to 9 points more of the valence edge, in one made the lowest empty state another band's, and moved the d states' centre up by up to 0.4 eV and the anion's p down by up to 0.6 in the five where those were compared, while another choice of orbitals often changes a share by 10 to 60% of itself."}, "notes": ["Our DFT code projects the states on free atoms' orbitals, made orthogonal by Löwdin's method, and our own script averages over energy, so counts and shares are approximate.", "A shell's centre is the mean energy of the middle 80% of its filled states, over all its element's atoms, and its marks are the means around their 10% and 90% points. Its count includes its share of the bonds, so a formally empty shell has one too.", "What a shell has below the lowest energy that is counted, as in the 2s bands of N, O and F, is left out, so its count can be short.", "Energies are from the valence-band top, and states are counted down to −12 eV. A shell may have gaps between its marks, so its centre is a mean and needn't be a level. Weight in a distant band can pull a mark far out, and the centre too.", "The U lowers the filled states of the shell that it acts on and raises the empty ones, so these figures depend on its size.", "The shares of the highest filled and the lowest empty state are means over any states that are degenerate with them. Those within 0.3 eV can differ, since a flatter band nearby can outweigh that state.", "The rest of the states lies in shells that aren't named, such as most elements' outer s, or in no orbital, as between the atoms. Most metals' empty p shells aren't projected on, so their neighbours' counts and shares take in part of that weight.", "The d shell of Y is wide enough to take in part of the neighbours' states, so its weight in the filled states can be too high.", "The remaining notes are on the crystal's structure and ground state.", "In our tests on oxides, the gap in r²SCAN with a U missed measured ones by 0.5 eV on average, and was about as often too wide as too narrow.", "r²SCAN+U can choose the wrong magnetic order, or give one to a crystal that really has none."], "values": {"filled_shells": {"Y 4d": {"electrons_per_atom": 1.1, "centre_eV": -3.23, "lower_mark_eV": -5.6, "upper_mark_eV": -1.4}, "Fe 3d": {"electrons_per_atom": 5.7, "centre_eV": -5.32, "lower_mark_eV": -6.6, "upper_mark_eV": -1.5}, "O 2p": {"electrons_per_atom": 5.1, "centre_eV": -2.66, "lower_mark_eV": -5.3, "upper_mark_eV": -0.8}}, "shares_within_0.3_eV_of_the_valence_band_top_percent": {"O 2p": 77, "Fe 3d": 20, "Y 4d": 1, "the rest": 3}, "shares_within_0.3_eV_of_the_conduction_band_bottom_percent": {"Fe 3d": 67, "Y 4d": 24, "O 2p": 5, "the rest": 3}, "shares_of_the_highest_filled_state_percent": {"O 2p": 81, "Fe 3d": 17, "the rest": 2}, "shares_of_the_lowest_empty_state_percent": {"Fe 3d": 66, "Y 4d": 28, "O 2p": 3, "the rest": 3}, "other_spins_edge_below_the_valence_band_top_eV": 0.11, "other_spins_edge_above_the_conduction_band_bottom_eV": 0.6, "top_and_bottom_have_opposite_spins": true}, "structure": {"cell": {"a": 12.393}, "sites": [["Y", "24c", 0.125, 0, 0.25], ["Fe", "16a", 0, 0, 0], ["Fe", "24d", 0.375, 0, 0.25], ["O", "96h", 0.0268, 0.0569, 0.6507]], "relaxed_in": "r²SCAN+U (U = 2.5 eV on Fe)", "starting_structure": "a measured one from the Crystallography Open Database"}, "ground_state": {"method": "r²SCAN+U", "program": "our DFT code", "energy_above_hull_meV_per_atom": 0, "magnetic_order": "ferrimagnetic"}, "run_times": {"this_property": ["Our DFT code, r²SCAN+U single point with density of states (80 atoms, 3×3×3 k-mesh, 7×7×7 k-mesh for the density of states, spin-polarised): 6.4 min on 16 vCPUs (AMD EPYC)."]}}